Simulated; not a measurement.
{"formula": "Li3TcH6", "space_group": "Pnnm", "property": "optical response and colour of a metal", "method": {"name": "r²SCAN", "program": "dft", "known_error": "In our tests on 21 metals, its reflectance near 633 nm missed the measured one by 4 percentage points in the median, but by 19 to 28 in copper, TiN and AuAl₂, and in an earlier test by 38 in VN."}, "notes": ["The spectrum is that of independent particles, without local fields or spin–orbit coupling. The free electrons' damping isn't calculated, but taken as 0.1 eV. The transitions between bands are smeared by 0.1 eV, and their lifetimes, which would smooth peaks and dips, are left out.", "A reflectance is a flat surface's at normal incidence, and the colour is that of its mirror reflection in daylight. They and ε are means over polarisations. The film is free-standing and has that mean ε, and the sunlight is AM1.5G. The sphere is far smaller than the wavelength, and a value for a range is a mean over photon energy. The dip is the lowest clear local minimum from 390 to 750 nm, and its place is only rough."], "caution": "Some of these results are doubtful; see the notes after them.", "values": {"unscreened_plasma_energy_of_free_electrons_eV": null, "polarisation_of_plasmon_and_onset": "none, as they are those of the mean ε", "lowest_plasmon_eV": null, "interband_onset_eV": null, "reflectance_percent": {"450 nm": 19, "550 nm": 24, "633 nm": 31, "650 nm": 33}, "permittivity_at_633_nm": {"ε1": 3.4, "ε2": 2.1}, "dip_in_reflectance": {"wavelength_nm": 450, "reflectance_percent": 19}, "interband_ε2": {"0.5 eV": 17, "0.75 eV": 14, "1 eV": 8.0, "1.25 eV": 5.1, "1.5 eV": 3.5, "2 eV": 2.1, "3 eV": 4.5, "5 eV": 3.5}, "colour_CIELAB": {"L*": 57, "a*": 5, "b*": 9, "C*": 11}, "sunlight_absorbed_by_an_opaque_piece_percent": 69, "daylight_through_a_10_nm_film_percent": 76, "width_of_hyperbolic_range_eV": 0.75, "absorption_of_a_small_sphere_in_water_um2_per_um3": {"400 to 700 nm": 16, "700 to 1350 nm": 5.8}, "mean_interband_ε2_from_800_to_2500_nm": 8.8}, "structure": {"cell": {"a": 5.358, "b": 8.652, "c": 3.122}, "sites": [["Li", "2a", 0, 0, 0], ["Li", "4g", 0.3478, 0.2367, 0], ["Tc", "2c", 0, 0.5, 0], ["H", "4g", 0.0254, 0.2958, 0], ["H", "4g", 0.3073, 0.5765, 0], ["H", "4g", 0.356, 0.9337, 0]], "relaxed_in": "r²SCAN", "starting_structure": "a calculated one from the Alexandria database"}, "ground_state": {"method": "r²SCAN", "program": "dft", "energy_above_hull_meV_per_atom": 39, "magnetic_order": "none"}, "notes_on_the_results": {"notes": ["In this method it is a semimetal, whose few free carriers depend on how the Fermi level is smeared. Their plasma energy comes out about 1.2 eV (0.6 along a, 0.7 along b and 1.9 along c), which is too rough to count as a value, and the plasmon gets none either.", "Up to 8 eV, the mean ε₂ of the transitions between bands has local peaks of 5.1 at 3.1 eV, 4.4 at 4.1 eV and 7.6 at 7.3 eV. It is already over 1 at 0.3 eV, the lowest energy that is looked at, so no onset is given.", "At 633 nm, by axis, ε is 7.3 + 1.5i along a, 6.0 + 1.8i along b and −3.0 + 3.1i along c. Depending on the polarisation, it reflects 22% along a, 19% along b and 54% along c, a contrast of 35 points.", "Between 0.5 and 5 eV, a small sphere of it in water absorbs with its most prominent peak at 1.96 eV, where its cross-section for each volume is 24 μm² per μm³ and ε is −3.0 + 3.1i for the polarisation that absorbs most. The sphere's plasmon needs ε₁ near −3.5 and a small ε₂.", "From 1.20 eV to 1.95 eV the crystal is hyperbolic: ε₁ is negative for one polarisation and positive for another, and in both larger in size than ε₂. The loss matters least at 1.80 eV, where ε is 7.1 + 1.3i along a, 5.8 + 1.7i along b and −5.2 + 4.0i along c. Its lower end is set by the negative ε₁, and just beyond it ε is −14 + 14i along c. Its upper end is set by the negative ε₁, and just beyond it ε is −3.0 + 3.1i along c.", "The remaining notes are on the crystal's structure and ground state.", "The ground state's bands, in r²SCAN, touch or overlap only slightly, and that functional can close a real gap."]}, "run_times": {"this_property": ["r²SCAN single point with independent-particle optics (20 atoms, 432 k-points, 216-point k-mesh for the optics, 96 bands, k·p interpolation between the k-points): 22 s on 16 vCPUs (Intel Xeon)."]}}